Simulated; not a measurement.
{"formula": "NdCu4Al8", "space_group": "I4/mmm", "property": "optical response and colour of a metal", "method": {"name": "r²SCAN", "program": "our DFT code", "known_error": "In our tests on 21 metals, its reflectance near 633 nm missed the measured one by 4 percentage points in the median, but by 19 to 28 in copper, TiN and AuAl₂, and in an earlier test by 38 in VN."}, "notes": ["The spectrum is that of independent particles, without local fields or spin–orbit coupling. The free electrons' damping isn't calculated, but taken as 0.1 eV. The transitions between bands are smeared by 0.1 eV, and their lifetimes, which would smooth peaks and dips, are left out.", "A reflectance is a flat surface's at normal incidence, and the colour is that of its mirror reflection in daylight. They and ε are means over polarisations. The film is free-standing and has that mean ε, and the sunlight is AM1.5G. The sphere is far smaller than the wavelength, and a value for a range is a mean over photon energy. The dip is the lowest clear local minimum from 390 to 750 nm, and its place is only rough.", "r²SCAN puts the filled d bands of Cu too high, so any transitions from them begin too low, in a true metal by some tenths of an eV. The 4f electrons of Nd are held in the core, so every transition from or to them is missing.", "The lowest plasmon is taken as the first energy at which ε₁ rises through zero with an ε₂ under 2, or under 5 if that zero is sharp. The strongest peak of energy loss can lie far higher. Over 8 eV ε₁ often grazes zero, so the plasmon can be many eV wide, and another zero could have counted. Its energy hasn't been tested against measurement.", "The remaining notes are on the crystal's structure and ground state.", "Nd is calculated as trivalent, with its 4f electrons held in the core, so their moment and levels are left out. Its PAW file is pslibrary's, regenerated with an added f projector that was set by agreement with VASP."], "values": {"unscreened_plasma_energy_of_free_electrons_eV": 4.46, "least_unscreened_plasma_energy_over_polarisations_eV": 4.38, "polarisation_of_plasmon_and_onset": "none, as they are those of the mean ε", "lowest_plasmon_eV": 16.01, "interband_onset_eV": null, "reflectance_percent": {"450 nm": 66, "550 nm": 63, "633 nm": 63, "650 nm": 63}, "permittivity_at_633_nm": {"ε1": -2.8, "ε2": 32}, "dip_in_reflectance": {"wavelength_nm": 600, "reflectance_percent": 62}, "interband_ε2": {"0.5 eV": 84, "0.75 eV": 76, "1 eV": 47, "1.25 eV": 47, "1.5 eV": 37, "2 eV": 31, "3 eV": 21, "5 eV": 6.9}, "plasmonic_quality_−ε1/ε2_at_633_nm": 0.09, "colour_CIELAB": {"L*": 83, "a*": 1, "b*": -2, "C*": 2}, "sunlight_absorbed_by_an_opaque_piece_percent": 34, "daylight_through_a_10_nm_film_percent": 13, "width_of_hyperbolic_range_eV": 0.0, "absorption_of_a_small_sphere_in_water_um2_per_um3": {"400 to 700 nm": 9.1, "700 to 1350 nm": 3.6}, "mean_interband_ε2_from_800_to_2500_nm": 57}, "structure": {"cell": {"a": 8.794, "c": 5.126}, "sites": [["Nd", "2a", 0, 0, 0], ["Cu", "8f", 0.25, 0.25, 0.25], ["Al", "8i", 0.3493, 0, 0], ["Al", "8j", 0.2785, 0.5, 0]], "relaxed_in": "r²SCAN", "starting_structure": "a calculated one from the Materials Project"}, "ground_state": {"method": "r²SCAN", "program": "our DFT code", "energy_above_hull_meV_per_atom": 0, "magnetic_order_without_4f_moments": "none"}, "notes_on_the_results": {"notes": ["The free electrons' plasma energy is 4.46 eV (4.4 across c and 4.6 along c). With the transitions between bands, the lowest plasmon lies at 16.01 eV, where the mean ε₁ rises through zero and ε₂, with the free electrons' part, is 0.38.", "The mean ε₂ of the transitions between bands is already over 1 at 0.3 eV, the lowest energy that is looked at, so no onset is given. A clear window, in which it stays under 1 just above the plasmon, is looked for only where the plasmon lies under 5 eV.", "At 633 nm, by axis, ε is 0.48 + 33i across c and −9.3 + 30i along c. Depending on the polarisation, it reflects 61% across c and 66% along c, a contrast of 5 points.", "The absorption of a small sphere of it in water has no strong, clear peak between 0.5 and 5 eV, but rises to 64 μm² per μm³ by 5 eV. The sphere's plasmon needs ε₁ near −3.5 and a small ε₂.", "From 1.73 eV to 2.03 eV, ε₁ is negative for one polarisation and positive for another. But to count as hyperbolic it has to be larger in size than ε₂ in both, and no such range is 0.05 eV wide. Within that stretch it comes nearest at 1.84 eV, where ε is 1.2 + 32i across c and −8.6 + 33i along c."]}, "run_times": {"this_property": ["Our DFT code, r²SCAN single point with independent-particle optics (13 atoms, 320 k-points, 66 empty bands): 19 min on 4 vCPUs (AMD EPYC)."]}}